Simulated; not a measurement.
{"formula": "CuMgInTe3", "space_group": "Cm", "property": "second-order optical susceptibility", "method": {"name": "r²SCAN perturbation theory to third order, for the electrons at low frequency with the ions held, on the structure from r²SCAN+rVV10", "program": "The DFT code, with our own scripts for the figures over directions", "known_error": "In our tests on CdTe, ZnGeP₂, GaAs and ZnO, whose gaps in r²SCAN are under 1.5 eV, the largest entries were 1.2, 1.2, 1.35 and 3.2 times those measured with infrared light (ZnO's by Zu et al., arXiv:2304.14532), and a smaller entry was far rougher."}, "notes": ["The response has local fields but no excitons, and keeps r²SCAN's own gap, which is about 0.9 eV on its k-mesh, though a mesh can miss the band edges.", "d is half of χ⁽²⁾, in Voigt's notation with x along a, y along b and z normal to both. Symmetry, and Kleinman's at low frequency, gives the entries that aren't listed, and all change sign in the inverted crystal.", "A powder's d is Kurtz and Perry's root mean square over orientations, which ignores phase matching. The largest d is a size, without its sign.", "Copper's filled 3d levels lie too high in r²SCAN, which often makes the gap far too narrow, so the electrons' response may be several times too large.", "The values leave out spin–orbit coupling.", "The remaining notes are on the crystal's structure and ground state.", "r²SCAN+rVV10 puts Cu's and Ag's filled d levels too high, so such a compound's gap is typically 0.6 to 1.1 eV too narrow, and can close.", "With spin–orbit coupling a gap in r²SCAN+rVV10 is usually too narrow, so it needn't be nearer the real one than the gap without."], "values": {"powder_d_pm_per_V": 86.3, "largest_d_with_pump_and_harmonic_polarised_alike_pm_per_V": 144, "light_polarised_for_that_d": "at θ = 61° from z and φ = 115° from x", "d_pm_per_V": {"d32": 89.7, "d11": 84.3, "d12": -76.0, "d13": -55.0, "d33": -25.8, "d31": 10.3}, "refractive_indices_for_light_polarised": {"along b": 2.884, "at θ = 89° from z and φ = 180° from x": 2.906, "at θ = 1° from z and φ = 0° from x": 2.934}, "miller_ratio_pm_per_V": 0.208}, "structure": {"cell": {"a": 14.748, "b": 4.443, "c": 6.277, "beta": 115.18}, "sites": [["Cu", "2a", 0, 0, 0], ["Mg", "2a", 0.3384, 0, 0.3245], ["In", "2a", 0.6631, 0, 0.6373], ["Te", "2a", 0.1572, 0, 0.9131], ["Te", "2a", 0.4985, 0, 0.2042], ["Te", "2a", 0.8448, 0, 0.5957]], "relaxed_in": "r²SCAN+rVV10", "starting_structure": "a calculated one, made by putting other elements into a structure from the Materials Project or the Crystallography Open Database and relaxing it with the learned potential PET-OMat"}, "ground_state": {"method": "r²SCAN+rVV10", "program": "dft", "energy_above_hull_meV_per_atom": 27, "magnetic_order": "none"}, "notes_on_the_results": {"notes": ["Miller's ratio is the powder's d over the cube of the mean linear susceptibility. The run bounds its own numerical error at 0.21 pm/V in an entry of d."]}, "run_times": {"this_property": ["r²SCAN DFPT Raman tensors and χ⁽²⁾ with their ground state (6 atoms, 100 k-points, 567-point k-mesh for the density and further k-points of its own for the field's response): 10 min on 16 vCPUs (AMD EPYC)."]}}